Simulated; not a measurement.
{"formula": "MnF2", "space_group": "P4_2/nmc", "property": "phonon spectrum", "method": {"name": "harmonic phonons by finite displacements in r²SCAN+U", "program": "Our DFT code for the forces and phonopy 4.13 for the interpolation, with our own scripts for the force constants and sums", "known_error": "In our tests of r²SCAN, 11 of 136 crystals with a measured structure had an imaginary mode, and in 7 crystals whose lowest mode was at 20i to 73i cm⁻¹, VASP's lay within 9 cm⁻¹ of it."}, "notes": ["The force constants are from frozen waves at 7 distinct wavevectors, on a superlattice that is at least 10 Å across.", "Its magnetic state has less symmetry than its space group, as has any distortion that comes with it, which can split modes, and where it makes two kinds of one named point, the softer is listed.", "The LO–TO splitting is from Born charges and ε∞ found by perturbation theory in our DFT code with PBEsol+U, on the crystal as relaxed in PBEsol+U, with a U of 3.9 eV on Mn, so the longitudinal modes and the highest frequency are less sure than the rest.", "The optical frequencies at Γ are without the shift of the longitudinal modes.", "The zone's boundary is listed only where a wave doubles the cell.", "The dispersion's lines are in the reciprocal axes of the conventional cell, and run from Γ up to the wave that doubles the primitive cell. A point with * is interpolated, which is least sure for the lowest branches, and can make a real mode imaginary. At ζ = 0 the longitudinal modes have their shift for that direction. The moments make some equivalent directions unlike. Each line is only one of those, and its indices don't say which.", "A negative frequency is an imaginary one.", "The remaining notes are on the crystal's structure and ground state.", "In our tests on five chlorides and bromides, the gap in r²SCAN with a U was up to 1.5 eV too narrow. We have tested no fluoride, whose gap may be several eV too narrow.", "r²SCAN+U can choose the wrong magnetic order, or give one to a crystal that really has none."], "caution": "Some of these results are doubtful; see the notes after them.", "values": {"has_imaginary_modes": true, "most_imaginary_frequency_cm-1": -59, "most_imaginary_at": "A", "highest_frequency_cm-1": 455, "optical_frequencies_at_gamma_cm-1": [-21, -21, 100, 145, 145, 205, 244, 280, 280, 297, 297, 353, 398, 398, 414], "highest_longitudinal_frequency_at_gamma_cm-1": 455, "frequencies_at_zone_boundary_cm-1": {"A": [-59, -50, 83, 90, 182, 184, 205, 205, 206, 206, 296, 296, 296, 296, 383, 387, 423, 427], "Z": [-22, -22, 39, 39, 140, 140, 172, 172, 266, 266, 280, 280, 300, 300, 396, 396, 423, 423], "M": [24, 24, 68, 68, 98, 98, 163, 163, 178, 178, 298, 298, 360, 360, 374, 374, 435, 435], "X": [88, 88, 113, 113, 180, 180, 213, 213, 214, 214, 263, 263, 341, 341, 351, 351, 422, 422], "R": [114, 114, 121, 121, 207, 207, 215, 215, 250, 250, 274, 274, 326, 326, 340, 340, 400, 400]}, "dispersion_cm-1": {"(ζ, 0, 0)": {"ζ = 0": [-21, 0, 0, 0, 100, 105, 145, 145, 205, 244, 280, 297, 297, 353, 398, 398, 414, 455], "ζ = 1/8*": [21, 37, 57, 62, 101, 129, 143, 155, 207, 239, 285, 291, 295, 352, 389, 394, 418, 452], "ζ = 1/4*": [46, 71, 91, 116, 130, 136, 169, 177, 215, 226, 275, 289, 298, 350, 372, 382, 420, 443], "ζ = 3/8*": [71, 93, 96, 126, 168, 169, 174, 208, 223, 227, 249, 281, 318, 350, 357, 364, 420, 431], "ζ = 1/2": [88, 88, 113, 113, 180, 180, 213, 213, 214, 214, 263, 263, 341, 341, 351, 351, 422, 422]}, "(ζ, ζ, 0)": {"ζ = 0": [-21, 0, 0, 0, 100, 105, 145, 145, 205, 244, 280, 297, 297, 353, 398, 398, 414, 455], "ζ = 1/8*": [29, 30, 81, 101, 104, 125, 147, 157, 210, 233, 284, 286, 291, 353, 386, 389, 419, 454], "ζ = 1/4*": [46, 60, 74, 110, 147, 157, 159, 207, 210, 232, 236, 265, 309, 360, 374, 376, 424, 451], "ζ = 3/8*": [40, 69, 79, 103, 117, 122, 164, 176, 188, 197, 272, 282, 343, 364, 371, 373, 431, 442], "ζ = 1/2": [24, 24, 68, 68, 98, 98, 163, 163, 178, 178, 298, 298, 360, 360, 374, 374, 435, 435]}, "(0, 0, ζ)": {"ζ = 0": [-21, -21, 0, 0, 0, 100, 145, 145, 244, 280, 280, 297, 297, 353, 398, 398, 414, 420], "ζ = 1/8*": [-19, -19, 13, 13, 42, 125, 145, 145, 239, 280, 280, 297, 297, 347, 397, 397, 416, 421], "ζ = 1/4*": [-20, -20, 27, 27, 89, 142, 142, 172, 226, 280, 280, 299, 299, 329, 397, 397, 419, 422], "ζ = 3/8*": [-21, -21, 36, 36, 134, 141, 141, 203, 222, 280, 280, 300, 300, 302, 396, 396, 422, 423], "ζ = 1/2": [-22, -22, 39, 39, 140, 140, 172, 172, 266, 266, 280, 280, 300, 300, 396, 396, 423, 423]}}, "density_of_states": {"bin_width_cm-1": 25, "percent_of_modes": [0, 2, 4, 6, 7, 8, 8, 8, 7, 5, 6, 8, 4, 5, 8, 3, 7, 4, 0], "percent_imaginary": 0.3}, "mean_frequency_cm-1": null, "zero_point_energy_meV_per_atom": null, "vibrational_entropy_J_per_K_mol_atoms": null, "isochoric_heat_capacity_J_per_K_mol_atoms": null}, "measured": ["Measured on MnF2 (rutile, antiferromagnetic, P42/mnm): highest zone-centre phonon 480.5 cm⁻¹ (5 K, Raman scattering).", "Measured on MnF2 (rutile, P42/mnm): highest zone-centre phonon 476 cm⁻¹ (single crystal, 298 K, B2g, highest Raman-active mode; infrared modes not listed, Raman scattering)."], "structure": {"origin_choice": 2, "cell": {"a": 3.662, "c": 5.238}, "sites": [["Mn", "2a", 0.75, 0.25, 0.75], ["F", "4d", 0.25, 0.25, 0.0369]], "relaxed_in": "r²SCAN+U (U = 1.7 eV on Mn)", "starting_structure": "a calculated one from the Open Quantum Materials Database"}, "ground_state": {"method": "r²SCAN+U", "program": "our DFT code", "energy_above_hull_meV_per_atom": 25, "magnetic_order": "antiferromagnetic"}, "notes_on_the_results": {"notes": ["There are imaginary modes at 3 of the 7 wavevectors that were calculated. The lowest calculated mode is 59i cm⁻¹ at A. It has 67% of its kinetic energy on F and 33% on Mn. F moves furthest. So the crystal would distort at 0 K, unless zero-point motion prevents it. Heat can make such a structure stable, which harmonic phonons can't show.", "The sums over the modes don't count as values, since they need every mode to be real. With every imaginary mode, which is 0.3% of all, taken as a real one of the same size, the sums over the zone give a mean frequency of 238 cm⁻¹, a zero-point energy of 44.3 meV per atom, and at 298 K an entropy of 26.8 and a heat capacity of 22.0 J/(K·mol of atoms).", "The forces are those of its calculated antiferromagnetic order at 0 K.", "The remaining notes are on the crystal's structure and ground state.", "The crystal lies 25 meV per atom above another structure of this formula, a measured one (COD 9007535) in space group P4_2/mnm."]}, "run_times": {"this_property": ["Our DFT code, r²SCAN+U single point (12 atoms, 128 k-points, spin-polarised): 14 s on 4 vCPUs (Intel Xeon).", "Our DFT code, r²SCAN+U single point, 34 runs (spin-polarised): from 8 s (12 atoms, 128 k-points) to 84 s (24 atoms, 64 k-points) on 16 vCPUs (Intel Xeon), summing to 17 min.", "Our DFT code, PBEsol+U single point, 2 runs (12 atoms, spin-polarised): 7 s (75 k-points) and 12 s (245 k-points) on 4 vCPUs (Intel Xeon).", "Our DFT code, PBEsol+U relaxation (12 atoms, 75 k-points, spin-polarised, 5 steps): 12 s on 4 vCPUs (Intel Xeon).", "Our DFT code, PBEsol+U single point with band energies (12 atoms, 245 k-points, bands at 75 k-points, spin-polarised): 13 s on 16 vCPUs (Intel Xeon).", "Our DFT code, PBEsol+U single point with band energies (12 atoms, 245 k-points, bands at 3 k-points, spin-polarised): 10 s on 4 vCPUs (Intel Xeon).", "Our DFT code, PBEsol+U DFPT permittivity and Born charges with their ground state (12 atoms, 75 k-points, further k-points of its own for the field's response, spin-polarised): 15 s on 16 vCPUs (Intel Xeon).", "phonopy, phonon spectrum and thermal properties from given force constants (6 atoms): 2 s on 4 vCPUs (AMD EPYC).", "phonopy, phonon density of states from given force constants (6 atoms): 2 s on 4 vCPUs (AMD EPYC).", "phonopy, phonon dispersion from given force constants (6 atoms): 2 s on 4 vCPUs (AMD EPYC).", "Together these used 4.7 vCPU-hours."]}}